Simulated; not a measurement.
{"formula": "C5H6CoO4", "space_group": "P2/c", "property": "altermagnetism and spin splitting", "method": {"name": "r²SCAN+rVV10", "program": "dft", "known_error": "Its classing of a given order agreed with a second analysis for all 137 antiferromagnets in our tests, so it is as sure as the calculated order and structure."}, "notes": ["The remaining notes are on the crystal's structure and ground state.", "Without a U, the gap in r²SCAN+rVV10 of a compound with moments on an open d shell can be several times too narrow.", "r²SCAN+rVV10 can choose the wrong magnetic order, or give one to a crystal that really has none."], "caution": "The crystal's structure or ground state is in some doubt; see the notes after the results.", "structure": {"cell": {"a": 13.595, "b": 4.726, "c": 9.074, "beta": 88.82}, "sites": [["Co", "4g", 0.2525, 0.0268, -0.0044], ["H", "4g", 0.0364, 0.3776, 0.1686], ["H", "4g", 0.0433, 0.1641, 0.9071], ["H", "4g", 0.1236, 0.4517, 0.8947], ["H", "4g", 0.386, 0.2596, 0.2391], ["H", "4g", 0.47, 0.246, 0.0931], ["H", "4g", 0.4586, 0.2803, 0.8247], ["C", "2e", 0, 0.5151, 0.25], ["C", "2f", 0.5, 0.58, 0.25], ["C", "4g", 0.0776, 0.3119, 0.8286], ["C", "4g", 0.1464, 0.1436, 0.7311], ["C", "4g", 0.3583, 0.448, 0.5707], ["C", "4g", 0.4296, 0.3947, 0.1645], ["O", "4g", 0.1348, 0.1365, 0.5932], ["O", "4g", 0.2175, 0.0088, 0.7872], ["O", "4g", 0.2878, 0.424, 0.0101], ["O", "4g", 0.3692, 0.1841, 0.5536]], "relaxed_in": "r²SCAN+rVV10", "starting_structure": "a measured one from the Crystallography Open Database"}, "values": {"is_altermagnet": false, "largest_spin_moment_within_a_sphere_μB": 2.45, "best_other_order_less_best_altermagnet_meV_per_magnetic_atom": -1.6}, "ground_state": {"method": "r²SCAN+rVV10", "program": "dft", "energy_above_hull_meV_per_atom": 121, "magnetic_order": "antiferromagnetic"}, "notes_on_the_results": {"notes": ["In the calculated order, spins are opposed in all of the Co–Co pairs at 4.54 Å and in all at 4.73 Å. The real crystal's pattern can be another.", "It isn't an altermagnet, since a translation takes one spin's atoms to the other's, which makes the two spins' bands the same at every k-point. Of the orders that were searched, the best altermagnet lies 1.6 meV per Co higher. That compares the best order of each sort on the structure and k-points of the search's rougher runs, and so leaves out what each gains by relaxing.", "The remaining notes are on the crystal's structure and ground state.", "Its volume ends 7% smaller than in the measured structure from which it began."]}}